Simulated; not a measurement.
{"formula": "NdBi2O4I", "space_group": "P4/mmm", "property": "point defect", "of": {"defect": "Nd on Bi's site"}, "method": {"name": "r²SCAN supercell at one k-point, searched from several starting structures in PBEsol, corrected for its size, and set against HSE06's band edges, with the 4f electrons of Nd held in the core, as many as Nd³⁺ has", "program": "VASP 6.6.1, with our DFT code for the band edges and the permittivity, and pydefect 0.10.1 for the correction", "known_error": "This sort of defect wasn't checked systematically, but donors' levels deeper than 0.1 eV were 0.4 eV from measured ones on average, and anion vacancies' 0.6 eV; any level at which the 4f shell of Nd gains or loses an electron is missing, and so is any charge that needs one; formation energies were 0.5 eV off for Schottky and Frenkel pairs, nearly all in halides, and a like calculation of neutral oxygen vacancies was 0.8 eV off."}, "notes": ["Charges from +2 to −2 were calculated, in a supercell of 64 atoms whose images lie 11.3 Å apart. There, at one mean-value k-point, away from Γ, VASP relaxed 13 defect structures with PBEsol, and then, with r²SCAN, the best at each charge that the defect held. A relaxation stops, often at its first step in the second functional, once it is predicted to gain under 4 meV more in the first or 8 meV in the second, and that gain is counted. One that runs out of steps may have up to 50 meV left. The size correction (after Kumagai and Oba) uses a static permittivity of 17 to 37 by axis.", "The competing phases have Nd only as trivalent, so a real phase with another valence could raise the defect's least cost.", "I₂ and O₂ are taken as no richer than at 1000 K and 1 bar, and all else is at 0 K.", "An electron that might trap itself beside it wasn't sought. Only the nearest neighbours are listed, so longer bonds may be left out.", "The remaining notes are on the crystal's structure and ground state.", "Nd is calculated as trivalent, with its 4f electrons held in the core, so their moment and levels are left out. Its PAW file is pslibrary's, regenerated with an added f projector that was set by agreement with VASP.", "The gap in r²SCAN is typically 20 to 30% too narrow, by our tests.", "With spin–orbit coupling a gap in r²SCAN is usually too narrow, so it needn't be nearer the real one than the gap without.", "The ground state's values with spin–orbit coupling are our DFT code's without it, plus the changes that VASP finds in r²SCAN, since our DFT code can't add it with our PAW files that hold 4f electrons in the core."], "caution": "Some of these results are doubtful; see the notes after them.", "structure": {"cell": {"a": 3.978, "c": 9.744}, "sites": [["Nd", "1a", 0, 0, 0], ["Bi", "2h", 0.5, 0.5, 0.2587], ["O", "4i", 0, 0.5, 0.1499], ["I", "1b", 0, 0, 0.5]], "relaxed_in": "r²SCAN", "starting_structure": "a measured one from the Crystallography Open Database"}, "values": {"host_band_gap_eV": 2.04, "stable_charges": [0], "transition_levels": [], "formation_energy_with_fermi_level_at_valence_band_top_eV": {"+2": 0.5, "0": -0.14}, "formation_energy_with_fermi_level_in_mid_gap_eV": -0.14, "growth_for_these_energies": {"favours_the_defect": "most", "chemical_potentials_from_elements_at_0_K_eV": {"Nd": -5.35, "Bi": 0.0}, "in_equilibrium_with": ["solid Nd₃O₄I (structure by analogy)"]}, "opposite_growth": {"chemical_potentials_from_elements_at_0_K_eV": {"Nd": -6.37, "Bi": 0.0}, "in_equilibrium_with": ["solid Bi₃O₄I (structure by analogy)"], "adds_to_formation_energy_eV": 1.02}}, "ground_state": {"method": "r²SCAN", "program": "our DFT code", "energy_above_hull_meV_per_atom": 0, "magnetic_order_without_4f_moments": "none"}, "notes_on_the_results": {"notes": ["Its formation energy is below zero at every Fermi level, so either the crystal takes up this defect in bulk, or a competing phase that would limit it isn't listed.", "Aligned by the mean electrostatic potential, HSE06's valence-band top lies 0.35 eV below r²SCAN's, and its conduction-band bottom 0.09 eV above r²SCAN's, whose gap is 1.60 eV with the supercell's settings. These values leave out spin–orbit coupling, which narrows the ground state's gap by 0.34 eV. The 4f electrons of Nd are held in the core, so any band edge, level or trapping that they would bring is left out. Unless it is said below, a deep level stays put while those edges move, so its depth changes by that edge's shift.", "The defect is neutral at every Fermi level, with no level in the gap. No positive state was found to be stable in the gap (though the crossing (+2/0) lies only 0.32 eV inside the valence band).", "At a charge of 0, it has 4 O at 2.34 Å, where Bi had 4 O at 2.25 Å.", "At a charge of +2 it or the atoms near it can rearrange, but the best such structure that was found misses being stable by 0.64 eV where it comes nearest: it has 4 O at 2.30 Å and 1 I at 3.29 Å, where Bi had 4 O at 2.25 Å, and lies 0.5 Å off the site, and two O have formed a bond of 1.53 Å.", "The remaining notes are on the crystal's structure and ground state.", "The ground state's band edges weren't searched for again with spin–orbit coupling, so its gap with that may be too wide."]}, "run_times": {"this_property": ["Our DFT code, r²SCAN single point, 2 runs (8 atoms): 6 s (64 k-points) and 10 s (256 k-points) on 4 vCPUs (Intel Xeon).", "Our DFT code, HSE06 single point with band energies (8 atoms, 64 k-points, bands at 1 k-point): 30 s on 16 vCPUs (Intel Xeon).", "Our DFT code, r²SCAN single point with band energies (8 atoms, 150 k-points, bands at 4 k-points): 7 s on 4 vCPUs (Intel Xeon).", "Our DFT code, r²SCAN DFPT Γ-point phonons, permittivity and Born charges with their ground state (8 atoms, 100 k-points, 400-point k-mesh for the field's response in a reduced basis, 864-point k-mesh for the sum of the electric susceptibility): 2.0 min on 16 vCPUs (AMD EPYC).", "pydefect, finite-size charge corrections, 16 runs: 2 to 7 s each on 4 vCPUs (AMD EPYC), summing to 46 s.", "Its runs, timed or not, include those on the perfect crystal, and any on an element, but not those behind its hull of competing phases."]}}